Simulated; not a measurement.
{"material": "A free film of α-PbO₂-type (Pbcn) GeO2 with (001) faces, 10 layers of cations thick, at its crystal's own lattice, bare", "series": ["A free film of a compound in the phase α-PbO₂-type (Pbcn) with (001) faces, 10 layers of cations thick, at its crystal's own lattice, bare. What changes is the compound.", "A free film of α-PbO₂-type (Pbcn) GeO2 with (001) faces, at its crystal's own lattice, bare. What changes is the thickness."], "method": "Plane-wave PAW DFT in VASP 6.6.1, with static nuclei and a 600 eV cutoff, on a neutral periodic film of Ge20O40 with 14 Å of vacuum and a dipole correction. It was cut from the crystal's r²SCAN+rVV10 structure (indexed on a cell of 4.305, 5.324 and 4.773 Å at 90.0°, 90.0° and 90.0°), with a face of 4.305 × 5.324 Å at 90.0°. Energies are on a 2×3 k-mesh that is shifted off Γ. Levels are on a 4×4 one with Γ, which can miss a band's edge, and so are HSE06's energies, as differences from r²SCAN+rVV10's. One-shot HSE06 is HSE06's energy and levels on r²SCAN+rVV10's orbitals, without self-consistency. There is no vibrational energy, substrate or electrode. The learned potential PET-MAD, with an electrostatic term of ours, relaxed 163 arrangements of a face on 1 cut between the layers of cations, with the inside held, and then 19 whole films. It also relaxed 11 starts made from the forms that like films take at another thickness or strain, in a smaller cell or in a like compound. This film comes from such a start. With steps from PET-MAD, r²SCAN+rVV10 relaxed 3 structures, and this is the lowest that keeps the phase. The others ended +0.21 and +0.42 eV from it. No larger cell was searched, and no other phase unless this film or a like one fell into it. Every atom was free, with no symmetry. The other functionals' values are single points on that structure and on its crystal's. By our own marks, a film keeps its phase if at most a twentieth of its middle layers' bonds break, as few are new, and as vectors they lie within 0.35 Å of the crystal's on average. A bond that moves by over 1.2 Å counts as broken.", "known_errors": ["r²SCAN+rVV10's bare surface energies, as means over Wulff shapes, against 17 measured on oxides, nearly all by calorimetry on powders: 28% off on average (our mark is 25%), and 7 are too large in size; the changes between them are 79% off (mark 50%), and 37 of 49 go the right way. This missed our marks. The measurements disagree too: monoclinic ZrO2 has 3.45 J/m² by its heat of solution (Radha et al., 2009), and 1.93 by that of adsorbing water (Drazin and Castro, 2015).", "r²SCAN+rVV10's shifts of the outer atoms, against 18 from diffraction on TiO2, Al2O3, MgO and ZnO: 64% off on average (our mark is 40%), and 12 are too large in size; 16 of 18 have the right sign. This missed our marks.", "The crystals' ionisation energies in HSE06, one-shot or self-consistent, against 9 from photoemission on oxides and GaN: 7% off on average (our mark is 10%), and 3 are too large in size; the changes between them are 71% off (mark 50%), and 24 of 27 go the right way. This missed our marks.", "A search with twice the effort, from another seed, found a lower form, by over 0.02 J/m², in 0 of 40 bare films that keep their phase. The largest gain was 0.00 J/m², or 0% of their mean surface energy.", "The records give the forms so found, but a film with no such start may have missed as much.", "In PBEsol, Quantum ESPRESSO's energies for each area differ from VASP's by 1.1% on average, in 82 of our bare films.", "On average over the 15 of our bare GeO2 films that had both, one-shot HSE06 differs from self-consistent HSE06 by 0.5% in the energy for each area, +0.01 eV (+0.1%) in the ionisation energy and -0.02 eV (-0.6%) in the gap."], "thickness_at_the_crystal's_density_nm": 2.39, "r²SCAN+rVV10_phase": "Of the 60 bonds that its middle has as cut, it has broken 0, and it has made 0 new. As vectors they lie 0.01 Å from the crystal's. The coordination there is 6.0. So it keeps its phase.", "energies": {"about": "The film's energy over that of its crystal, for the area of its two faces, so it's their mean.", "surface_energy_J_per_m2": {"r²SCAN+rVV10": 1.726, "r²SCAN": 1.422, "PBEsol": 1.227, "LDA": 1.568, "one-shot HSE06": 1.211, "spread_as_percent_of_the_main_value": 30}, "the_compound's_usual_phase": "rutile (P4₂/mnm)", "the_film's_energy_over_that_phase's_crystal_meV_per_cation": {"r²SCAN+rVV10": 346.6, "r²SCAN": 312.3, "PBEsol": 273.6, "LDA": 315.7, "one-shot HSE06": 288.2}, "its_own_crystal's_part_of_that_meV_per_cation": {"r²SCAN+rVV10": 99.7, "r²SCAN": 108.8, "PBEsol": 98.0, "LDA": 91.3, "one-shot HSE06": 115.0}}, "r²SCAN+rVV10_stress": {"about": "The film's stress beyond its crystal's, as the mean of its two faces. It's positive where a face would shrink, and x is along the cell's first axis.", "surface_stress_N_per_m": {"xx": -0.68, "yy": -5.52, "xy": -0.01}}, "levels_eV": {"the_top's_vacuum_over_the_bottom's": {"r²SCAN+rVV10": 0.0, "r²SCAN": 0.0, "PBEsol": 0.0, "LDA": 0.0}, "about_the_edges": "Against the vacuum beside each face. The film's own edges are its last filled and first empty levels, wherever in the film they lie. The crystal's edges are those of the bulk, placed by the mean potential at the middle layers' cations, so they leave out surface states and confinement.", "the_film's_own_edges": {"r²SCAN+rVV10": {"top": {"ionisation_energy": 9.1, "electron_affinity": 6.12}, "bottom": {"ionisation_energy": 9.1, "electron_affinity": 6.12}, "gap": 2.98}, "one-shot HSE06": {"top": {"ionisation_energy": 9.94, "electron_affinity": 5.81}, "bottom": {"ionisation_energy": 9.94, "electron_affinity": 5.81}, "gap": 4.14}}, "the_crystal's_edges": {"r²SCAN+rVV10": {"top": {"ionisation_energy": 9.09, "electron_affinity": 6.31}, "bottom": {"ionisation_energy": 9.09, "electron_affinity": 6.31}, "gap": 2.78}, "one-shot HSE06": {"top": {"ionisation_energy": 9.93, "electron_affinity": 5.99}, "bottom": {"ionisation_energy": 9.93, "electron_affinity": 5.99}, "gap": 3.94}}}, "r²SCAN+rVV10_structure": {"about": "Coordinations are Hoppe's effective ones, with their weighted bond lengths. An anion's charge is Bader's, with its hydrogens'. A face's anions are those down to 1.2 Å under its outer layer of cations.", "space_group_within_0.05_A": "P-1", "its_cut_leaves_two_like_faces": true, "the_crystal": {"coordination": 6.0, "bond_A": 1.89, "bader_charge_e": 2.59, "anions": ["8 O on 3 cations at 1.89 Å, -1.29 e"]}, "layers_of_cations_from_the_top": {"coordination": [4.8, 5.9, 5.9, 6.0, 6.0, 6.0, 6.0, 5.9, 5.9, 4.8], "bond_A": [1.828, 1.892, 1.889, 1.891, 1.89, 1.89, 1.891, 1.889, 1.892, 1.828], "bader_charge_e": [2.46, 2.58, 2.59, 2.59, 2.59, 2.59, 2.59, 2.59, 2.58, 2.46]}, "spacings_between_them_A": [2.401, 2.399, 2.386, 2.388, 2.386, 2.388, 2.386, 2.399, 2.401], "their_changes_from_the_crystal's_percent": [0.6, 0.5, 0.0, 0.0, 0.0, 0.0, 0.0, 0.5, 0.6], "each_face's_anions_and_any_foreign_ones_inside": {"top": ["2 O on 2 cations at 1.77 Å, -1.18 e", "2 O on 3 cations at 1.91 Å, -1.27 e"], "bottom": ["2 O on 2 cations at 1.77 Å, -1.18 e", "2 O on 3 cations at 1.91 Å, -1.27 e"]}, "cell_A": [[4.305, 0.0, 0.0], [0.0, 5.324, 0.0], [0.0, 0.0, 37.6]], "fractional_positions": {"O": "0.1436 0.1435 0.8140; 0.1645 0.6436 0.8125; 0.7381 0.6435 0.7683; 0.7875 0.1420 0.7631; 0.2580 0.8998 0.7441; 0.2406 0.3978 0.7439; 0.7243 0.3837 0.7012; 0.7755 0.8791 0.7011; 0.2716 0.6126 0.6809; 0.2365 0.1112 0.6795; 0.7683 0.1128 0.6374; 0.7337 0.6119 0.6368; 0.2675 0.3880 0.6168; 0.2328 0.8862 0.6168; 0.7671 0.8875 0.5736; 0.7322 0.3871 0.5735; 0.2318 0.1129 0.5535; 0.2670 0.6127 0.5533; 0.7325 0.6131 0.5101; 0.7673 0.1128 0.5101; 0.2327 0.8877 0.4899; 0.2675 0.3874 0.4899; 0.7330 0.3878 0.4467; 0.7681 0.8877 0.4465; 0.2678 0.6134 0.4265; 0.2329 0.1130 0.4264; 0.7672 0.1143 0.3832; 0.7325 0.6126 0.3832; 0.2663 0.3886 0.3631; 0.2317 0.8877 0.3626; 0.7634 0.8893 0.3205; 0.7284 0.3879 0.3191; 0.2246 0.1214 0.2989; 0.2758 0.6167 0.2988; 0.7595 0.6027 0.2561; 0.7421 0.1007 0.2559; 0.2126 0.8585 0.2369; 0.2621 0.3570 0.2317; 0.8357 0.3570 0.1875; 0.8563 0.8570 0.1860", "Ge": "0.0200 0.3952 0.7866; 0.0275 0.8919 0.7861; 0.5068 0.6490 0.7251; 0.0047 0.1516 0.7199; 0.5001 0.3467 0.6587; 0.0035 0.8362 0.6587; 0.9989 0.1577 0.5955; 0.4997 0.6577 0.5950; 0.9998 0.8427 0.5318; 0.4994 0.3418 0.5317; 0.5006 0.6587 0.4683; 0.0002 0.1578 0.4682; 0.5003 0.3428 0.4050; 0.0011 0.8428 0.4045; 0.9965 0.1643 0.3413; 0.4999 0.6538 0.3413; 0.9954 0.8488 0.2801; 0.4932 0.3515 0.2749; 0.9726 0.1087 0.2139; 0.9801 0.6054 0.2134"}}, "run_times": ["a crystal's r²SCAN+rVV10 relaxation in VASP, with steps from PET-MAD, 2 runs (6 to 12 atoms): 347 to 884 s each on 16 vCPUs (AMD EPYC).", "a search of the faces with the learned potential PET-MAD, 2 runs (60 atoms): 136 to 166 s each on 16 vCPUs (AMD EPYC, Intel Xeon).", "a film's r²SCAN+rVV10 relaxation in VASP, with steps from PET-MAD, 3 runs (60 atoms): 733 to 1,231 s each on 32 vCPUs (AMD EPYC, Intel Xeon).", "relaxations with the learned potential PET-MAD, 2 runs (60 atoms): 38 to 40 s each on 8 vCPUs (AMD EPYC, Intel Xeon).", "a film's single points in VASP, in r²SCAN+rVV10, r²SCAN, PBEsol and the LDA, with Bader's charges by critic2 (60 atoms): 1,199 s on 32 vCPUs (Intel Xeon).", "a film's one-shot HSE06 single point in VASP, after one in r²SCAN+rVV10 (60 atoms): 2,457 s on 32 vCPUs (Intel Xeon).", "a crystal's single points in VASP, in r²SCAN+rVV10, r²SCAN, PBEsol and the LDA, with Bader's charges by critic2 (12 atoms): 314 s on 8 vCPUs (AMD EPYC).", "a crystal's one-shot HSE06 single point in VASP, after one in r²SCAN+rVV10, 3 runs (6 to 12 atoms): 287 to 1,395 s each on 16 vCPUs (AMD EPYC, Intel Xeon).", "a crystal's single points in VASP, in r²SCAN+rVV10, r²SCAN, PBEsol and the LDA, with Bader's charges by critic2, 2 runs (6 to 12 atoms): 267 to 441 s each on 16 vCPUs (AMD EPYC)."]}